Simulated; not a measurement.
{"formula": "NaLaMo2O8", "space_group": "I-4", "property": "elastic stiffness", "method": {"name": "r²SCAN, from the stresses under strains of about 1% with the atoms relaxed, at 0 K", "program": "dft", "known_error": "In our tests of r²SCAN on semiconductors and insulators without moments, the bulk modulus was typically 6% from the measured one (167 crystals), and the shear modulus 4%, mostly too high (57)."}, "notes": ["The constants are the independent ones, in Voigt's notation, with x along a and y in the plane of a and b.", "The first three moduli are a polycrystal's, as Hill's means of Reuss's and Voigt's bounds, and they give the sound speeds and the Debye temperature. The hydrostatic bulk modulus is a single crystal's, in the limit of zero pressure. The minimum conductivity is Cahill's estimate of what vibrations alone would carry in the same solid fully disordered, at high temperature, and isn't the crystal's.", "An elastically stable crystal can still have unstable vibrations.", "The remaining notes are on the crystal's structure and ground state.", "In a wide-gap oxide of Ti, V, Nb, Ta, Mo or W, the gap in r²SCAN is typically 0 to 15% below the measured edge of absorption, by our tests."], "structure": {"cell": {"a": 5.343, "c": 11.607}, "sites": [["Na", "2a", 0, 0, 0], ["La", "2c", 0, 0.5, 0.25], ["Mo", "2b", 0, 0, 0.5], ["Mo", "2d", 0, 0.5, 0.75], ["O", "8g", 0.1421, 0.2351, 0.4142], ["O", "8g", 0.1464, 0.7392, 0.8321]], "relaxed_in": "r²SCAN", "starting_structure": "a calculated one from the Alexandria database"}, "values": {"bulk_modulus_GPa": 71.4, "shear_modulus_GPa": 32.1, "young_modulus_GPa": 83.8, "poisson_ratio": 0.3, "elastically_stable": true, "elastic_constants_GPa": {"C11": 124, "C12": 59.4, "C13": 42.6, "C33": 109, "C44": 27.1, "C66": 41.8, "C16": 12.8}, "density_g_per_cm3": 4.83, "hydrostatic_bulk_modulus_GPa": 70.9, "bulk_modulus_bounds_GPa": [70.9, 71.9], "shear_modulus_bounds_GPa": [30.8, 33.4], "universal_anisotropy_index": 0.44, "bulk_over_shear_modulus": 2.22, "young_moduli_along_x_y_z_GPa": [82.5, 82.5, 89.7], "linear_compressibilities_along_x_y_z_per_TPa": [4.06, 4.06, 5.97], "longitudinal_sound_speed_km_per_s": 4.86, "transverse_sound_speed_km_per_s": 2.58, "mean_sound_speed_km_per_s": 2.88, "debye_temperature_K": 358, "minimum_lattice_thermal_conductivity_W_per_m_K": 0.97}, "measured": ["Measured on LaNa(MoO4)2 (scheelite, I41/a): density 4.79 g/cm³ (single crystal)."], "ground_state": {"method": "r²SCAN", "program": "dft", "energy_above_hull_meV_per_atom": 0, "magnetic_order": "none"}, "run_times": {"this_property": ["r²SCAN relaxation in a fixed cell for the elastic constants, 5 runs (12 atoms, 128 k-points): from 10 s (1 step) to 33 s (6 steps) on 16 vCPUs (Intel Xeon), summing to 2.0 min."]}}